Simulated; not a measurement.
{"formula": "Ag3PO4", "space_group": "Pmn2_1", "property": "Seebeck coefficient against doping and temperature", "of": {"carriers": "electrons"}, "method": {"name": "Boltzmann equation at a constant relaxation time, on r²SCAN's bands with spin–orbit coupling", "program": "The DFT code and BoltzTraP2 26.3.1", "known_error": "In our tests on 18 doped crystals with gaps under 1 eV in r²SCAN, it missed 76 measured coefficients by 24 μV/K in the median, and nine in ten by under 100."}, "notes": ["BoltzTraP2 interpolated the bands from 146 k-points that symmetry leaves distinct, and misses further points near the edges by about 1 meV.", "Each mass is that of one parabolic band with as many electrons and the same conductivity or Seebeck coefficient. Those are of the electrons alone, and count the undoped crystal's own among them.", "The values without an axis are for grains of all orientations side by side.", "While one sign of carrier conducts, the coefficient depends on how the relaxation time changes with energy, and not on its length. The second set of values has scattering in proportion to the density of states, which in doped crystals missed measurements by more, nearly always falling short, and sometimes had the wrong sign.", "The highest power factor is sought among the dopings of 10¹⁷ to 10²¹ per cm³ that give the coefficient the carriers' own sign, and leave the Fermi level within 0.5 eV of the gap.", "Doping only moves the Fermi level in the static crystal's bands, which is crude at 10²¹ per cm³. Phonon drag and polarons are left out, and whether the crystal can be so doped or so heated isn't calculated.", "The remaining notes are on the crystal's structure and ground state.", "r²SCAN puts Cu's and Ag's filled d levels too high, so such a compound's gap is typically 0.8 to 1.5 eV too narrow, and can close."], "caution": "Some of these results are doubtful; see the notes after them.", "structure": {"cell": {"a": 6.737, "b": 6.17, "c": 5.415}, "sites": [["Ag", "2a", 0, 0.1896, 0], ["Ag", "4b", 0.2128, 0.2924, 0.4663], ["P", "2a", 0, 0.7933, 0.4612], ["O", "2a", 0, 0.0129, 0.5976], ["O", "2a", 0, 0.8275, 0.179], ["O", "4b", 0.1872, 0.6629, 0.5385]], "relaxed_in": "r²SCAN", "starting_structure": "a calculated one from the Open Quantum Materials Database"}, "values": {"net_doping_per_cm3": [1e+18, 1e+19, 1e+20, 1e+21], "seebeck_coefficient_microvolt_per_K": {"300 K": [-381, -193, -59, null], "600 K": [-456, -277, -110, null], "900 K": [-329, -306, -150, null]}, "seebeck_coefficient_with_scattering_by_density_of_states_microvolt_per_K": {"300 K": [-331, -150, -36, null], "600 K": [-415, -230, -74, null], "900 K": [-335, -266, -107, null]}, "seebeck_coefficient_by_axis_microvolt_per_K": {"a": {"300 K": [-381, -192, -59, null], "600 K": [-462, -277, -109, null], "900 K": [-367, -313, -149, null]}, "b": {"300 K": [-381, -193, -59, null], "600 K": [-445, -277, -110, null], "900 K": [-271, -294, -150, null]}, "c": {"300 K": [-382, -193, -59, null], "600 K": [-464, -278, -111, null], "900 K": [-367, -314, -152, null]}}, "conductivity_over_relaxation_time_1e18_per_ohm_m_s": {"300 K": [0.067, 0.66, 6.2, null], "600 K": [0.07, 0.64, 6.1, null], "900 K": [0.33, 0.73, 6.0, null]}, "conductivity_over_relaxation_time_by_axis_1e18_per_ohm_m_s": {"a": {"300 K": [0.076, 0.75, 7.0, null], "600 K": [0.079, 0.72, 6.8, null], "900 K": [0.36, 0.81, 6.7, null]}, "b": {"300 K": [0.074, 0.74, 6.9, null], "600 K": [0.079, 0.71, 6.8, null], "900 K": [0.39, 0.82, 6.7, null]}, "c": {"300 K": [0.051, 0.51, 4.8, null], "600 K": [0.054, 0.49, 4.7, null], "900 K": [0.25, 0.56, 4.6, null]}}, "undoped_seebeck_coefficient_microvolt_per_K": {"600 K": -465, "900 K": -325}, "undoped_seebeck_coefficient_with_scattering_by_density_of_states_microvolt_per_K": {"600 K": -523, "900 K": -344}, "undoped_seebeck_coefficient_by_axis_microvolt_per_K": {"a": {"600 K": -543, "900 K": -371}, "b": {"600 K": -350, "900 K": -255}, "c": {"600 K": -544, "900 K": -371}}, "undoped_conductivity_over_relaxation_time_1e18_per_ohm_m_s": {"600 K": 0.021, "900 K": 0.3}, "undoped_conductivity_over_relaxation_time_by_axis_1e18_per_ohm_m_s": {"a": {"600 K": 0.022, "900 K": 0.32}, "b": {"600 K": 0.026, "900 K": 0.36}, "c": {"600 K": 0.015, "900 K": 0.22}}, "undoped_carriers_of_each_sign_per_cm3": {"600 K": 3e+17, "900 K": 4.6e+18}, "fermi_level_above_the_conduction_band_bottom_eV": {"300 K": [-0.05, 0.02, 0.18, null], "600 K": [-0.15, -0.03, 0.16, null], "900 K": [-0.15, -0.08, 0.14, null]}, "conductivity_mass_in_electron_masses": {"300 K": [0.42, 0.42, 0.45, null], "600 K": [0.44, 0.44, 0.46, null], "900 K": [0.45, 0.45, 0.47, null]}, "seebeck_mass_in_electron_masses": {"300 K": [0.42, 0.42, 0.43, null], "600 K": [0.42, 0.42, 0.43, null], "900 K": [0.43, 0.43, 0.44, null]}, "highest_power_factor_over_relaxation_time_1e10_W_per_m_K2_s": {"300 K": 2.7, "600 K": 7.5, "900 K": 14}, "doping_at_that_power_factor_per_cm3": {"300 K": 2e+19, "600 K": 7e+19, "900 K": 1e+20}, "seebeck_coefficient_at_that_power_factor_microvolt_per_K": {"300 K": -133, "600 K": -133, "900 K": -133}, "gap_of_these_bands_eV": 0.66}, "ground_state": {"method": "r²SCAN", "program": "dft", "energy_above_hull_meV_per_atom": 24, "magnetic_order": "none"}, "notes_on_the_results": {"notes": ["The undoped crystal's own electrons and holes change the coefficient by 10 μV/K or more up to 10¹⁸ per cm³ at 600 K and up to 10¹⁹ at 900 K, and the second set's often at heavier doping and lower temperature too. Those values hang on the gap, and on giving electrons and holes the same relaxation time. r²SCAN usually makes a gap too narrow. HSE06 gives these bands a gap of 1.85 eV.", "The bands have a gap of 0.66 eV, against a gap of 0.69 eV without spin–orbit coupling.", "Within 0.3 eV of their bottom, the conduction bands have minima at Γ (one valley).", "The undoped values hang on the gap, and the coefficient above all on the assumption that electrons and holes have the same relaxation time. At 300 K the gap is too wide for the sums to give them.", "A null Seebeck coefficient at one doping is where the Fermi level would lie over 0.5 eV beyond the gap, which wasn't calculated.", "The remaining notes are on the crystal's structure and ground state.", "The crystal lies 24 meV per atom above another structure of this formula, one built by analogy with a form of Ag₃VO₄, in space group C2/c.", "Another structure of this formula, a measured one (COD 1007043) in space group P-43n, lies 12 meV per atom below the crystal."]}, "run_times": {"this_property": ["r²SCAN+SOC single point with band energies, 3 runs (16 atoms, 96 k-points): from 25 s (bands at 39 k-points) to 56 s (bands at 110 k-points) on 16 vCPUs (AMD EPYC), summing to 1.9 min.", "BoltzTraP2, band interpolation and Boltzmann transport (16 atoms, 26 bands, 146 irreducible k-points): 9 s on 4 vCPUs (AMD EPYC).", "BoltzTraP2, band interpolation and search for valleys (16 atoms, 26 bands, 146 irreducible k-points): 3 s on 4 vCPUs (AMD EPYC).", "Together these used 31 vCPU-minutes."]}}